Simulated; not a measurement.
{"formula": "Be(NO3)2·4H2O", "space_group": "I-42d", "property": "electric field gradients and quadrupole couplings", "method": {"name": "r²SCAN+rVV10", "program": "dft", "known_error": "In our tests on 74 crystals, 83 quadrupole couplings of various elements lay typically 10% from the measured ones, and within 25% four times in five, though small ones can be far off."}, "notes": ["The gradients are for atoms at rest. Vzz is the tensor's principal value of largest size. A coupling is the size of eQVzz/h, for the isotope's tabulated quadrupole moment Q (Stone, IAEA, INDC(NDS)-0833, 2021). A site's number counts its element's sites in the structure's order.", "Our tests had no ²H, and no ¹⁴N in a molecule. Where water or a CH₃, NH₃ or NH₄ group turns, a measured coupling is an average, and can be far smaller.", "The remaining notes are on the crystal's structure and ground state.", "In a crystal of molecules, the gap in r²SCAN+rVV10 was typically 35 to 45% narrower than by G₀W₀ in our tests."], "caution": "Some of these results are doubtful; see the notes after them.", "structure": {"cell": {"a": 11.509, "c": 6.046}, "sites": [["N", "8d", 0.3064, 0.25, 0.125], ["H", "16e", 0.0166, 0.1401, 0.7343], ["H", "16e", 0.1126, 0.6449, 0.4059], ["Be", "4a", 0, 0, 0], ["O", "8d", 0.196, 0.25, 0.125], ["O", "16e", 0.0336, 0.6124, 0.3953], ["O", "16e", 0.1413, 0.1578, 0.5848]], "relaxed_in": "r²SCAN+rVV10", "starting_structure": "a measured one from the Crystallography Open Database"}, "values": {"sites": {"N": {"Vzz_1e21_V_per_m2": 0.36, "asymmetry": 0.92, "Vzz_axis": "at right angles to c (towards a neighbouring O)", "isotope": "14N", "quadrupole_coupling_size_MHz": 0.176, "highest_NQR_line_MHz": 0.173}, "H1": {"Vzz_1e21_V_per_m2": 3.29, "asymmetry": 0.14, "isotope": "2H", "quadrupole_coupling_size_MHz": 0.227, "highest_NQR_line_MHz": 0.178}, "H2": {"Vzz_1e21_V_per_m2": 3.12, "asymmetry": 0.16, "isotope": "2H", "quadrupole_coupling_size_MHz": 0.216, "highest_NQR_line_MHz": 0.17}, "Be": {"Vzz_1e21_V_per_m2": 0.0}, "O1": {"Vzz_1e21_V_per_m2": 21.8, "asymmetry": 0.57, "isotope": "17O", "quadrupole_coupling_size_MHz": 13.5, "highest_NQR_line_MHz": 3.83}, "O2": {"Vzz_1e21_V_per_m2": -14.3, "asymmetry": 0.58, "isotope": "17O", "quadrupole_coupling_size_MHz": 8.88, "highest_NQR_line_MHz": 2.52}, "O3": {"Vzz_1e21_V_per_m2": 21.2, "asymmetry": 0.85, "isotope": "17O", "quadrupole_coupling_size_MHz": 13.1, "highest_NQR_line_MHz": 3.56}}}, "ground_state": {"method": "r²SCAN+rVV10", "program": "dft", "energy_above_hull_meV_per_atom": 0, "magnetic_order": "none"}, "notes_on_the_results": {"notes": ["By Löwdin's projections, N's p orbital along the axis of Vzz holds 0.99 electrons, and the two across it 1.07 each on average. These counts move charge from anions to cations, so they compare only between sites with like neighbours, and to about 0.03 electron. In our tests an imbalance of under 0.2 electron followed the gradient poorly.", "At Be, Vzz is under 0.005 in size, and is counted as zero.", "Where the asymmetry is near 1, Vzz's sign and axis say little.", "The remaining notes are on the crystal's structure and ground state.", "Its volume ends 5% smaller than in the measured structure from which it began. The calculation leaves out thermal and zero-point expansion."]}, "run_times": {"this_property": ["r²SCAN+rVV10 single point with electric field gradients (42 atoms, 96 k-points): 21 s on 16 vCPUs (Intel Xeon).", "r²SCAN+rVV10 single point (42 atoms, 96 k-points): 26 s on 16 vCPUs (Intel Xeon).", "Together these used 13 vCPU-minutes."]}}